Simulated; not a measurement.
{"material": "P6₃/mmc CrSb(0001) on P6₃/mmc Ti₃Al(0001)", "family": "joints between two conductors", "design": {"substrate": "Ti3Al", "film": "CrSb", "fit": 1}, "method": "Our DFT code. r²SCAN+rVV10 with PAW at 480 eV and a dipole correction, on two stoichiometric slabs that meet at one interface, in vacuum. Each slab is about 12 Å thick. The learned potential PET-MAD, with D3, thins the strained film, relaxes each slab's far face, and searches the placings of a few stored endings. It moves a magnetic metal, and some other magnets, only as a whole, and those thin as a usual metal does. For up to three pairs of endings, DFT then relaxes up to 6 Å on each side of the interface, with the rest of the film rigid, and the same atoms of each slab alone. The values are those of the pair with the highest work of separation less the cost of its two cuts, which is the potential's less what the bare slabs gain in DFT. The crystals were relaxed once beforehand in VASP's r²SCAN+rVV10, and PET-MAD ranked their faces.", "check_against_measurements": {"summary": "The works were compared with published values for 30 pairs. The 6 pairs of solid elements, whose values rest on estimated surface energies, were 0.27 J/m² off (root mean square), but the 24 of a metal on a carbide, nitride or boride, mostly measured as liquid drops and then raised by 28% (the median by which the solid metals' calculated surface energies exceed their liquids' measured surface tensions), were 1.3 J/m² too high on average, and their differences hardly beat predicting none (1.15 against 1.26 J/m²). The work functions of 41 faces, nearly all of elements, were 0.31 eV off, and 0.11 eV too low on average. Works between other compounds, and the distance, are unchecked. About a fifth of the library was added after this comparison: most of its magnets, ordered alloys and semimetals, every crystal of over 24 atoms, and those with Pr, Nd or a noble gas.", "properties": {"work of separation": {"bar": "missed, with an error in a change of 1.18 J/m², against a bar of 0.45 and 1.44 for predicting no change", "least_change_taken_as_resolved": "1.45 J/m²"}, "contact potential": {"bar": "missed, with an error in a change of 0.41 eV, against a bar of 0.30 and 0.82 for predicting no change", "least_change_taken_as_resolved": "0.45 eV"}}}, "no_result": "The electrons did not reach self-consistency.", "run_times": ["structure search with the learned potential PET-MAD and D3 (150 atoms): 197 s on 16 vCPUs (AMD EPYC).", "a step, with no result: 5,401 s on 60 vCPUs (Intel Xeon).", "r²SCAN+rVV10 relaxation of a slab in our DFT code, 5 runs (70 to 150 atoms): 129 to 3,909 s each on 16 vCPUs (Intel Xeon).", "r²SCAN+rVV10 single point of a slab in our DFT code, 3 runs (70 to 80 atoms): 119 to 262 s each on 16 vCPUs (Intel Xeon).", "r²SCAN+rVV10 relaxation of a slab in our DFT code (150 atoms): 6,853 s on 16 vCPUs (Intel Xeon).", "r²SCAN+rVV10 single point of a slab in our DFT code (150 atoms): 1,100 s on 60 vCPUs (Intel Xeon).", "a step, with no result as it passed its time limit: 36,004 s on 16 vCPUs (Intel Xeon)."]}